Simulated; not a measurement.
{"formula": "ZnSnAsP", "space_group": "R3m", "property": "Seebeck coefficient against doping and temperature", "of": {"carriers": "holes"}, "method": {"name": "Boltzmann equation at a constant relaxation time, on r²SCAN's bands with spin–orbit coupling", "program": "The DFT code and BoltzTraP2 26.3.1", "known_error": "In our tests on 18 doped crystals with gaps under 1 eV in r²SCAN, it missed 76 measured coefficients by 24 μV/K in the median, and nine in ten by under 100."}, "notes": ["BoltzTraP2 interpolated the bands from 259 k-points that symmetry leaves distinct, and misses further points near the edges by about 1 meV.", "The undoped values hang on the gap, and the coefficient above all on the assumption that electrons and holes have the same relaxation time. At 300 K they hold only for a perfect crystal, since a real one's defects can outnumber so few carriers.", "Each mass is that of one parabolic band with as many holes and the same conductivity or Seebeck coefficient. Those are of the holes alone, and count the undoped crystal's own among them.", "The values without an axis are for grains of all orientations side by side.", "While one sign of carrier conducts, the coefficient depends on how the relaxation time changes with energy, and not on its length. The second set of values has scattering in proportion to the density of states, which in doped crystals missed measurements by more, nearly always falling short, and sometimes had the wrong sign.", "The highest power factor is sought among the dopings of 10¹⁷ to 10²¹ per cm³ that give the coefficient the carriers' own sign, and leave the Fermi level within 0.5 eV of the gap.", "Doping only moves the Fermi level in the static crystal's bands, which is crude at 10²¹ per cm³. Phonon drag and polarons are left out, and whether the crystal can be so doped or so heated isn't calculated."], "caution": "Some of these results are doubtful; see the notes after them.", "values": {"net_doping_per_cm3": [1e+18, 1e+19, 1e+20, 1e+21], "seebeck_coefficient_microvolt_per_K": {"300 K": [445, 268, 116, 29], "600 K": [-20, 331, 190, 58], "900 K": [-112, 76, 231, 86]}, "seebeck_coefficient_with_scattering_by_density_of_states_microvolt_per_K": {"300 K": [227, 148, 71, 4], "600 K": [-216, -78, 116, 20], "900 K": [-142, -158, 69, 38]}, "seebeck_coefficient_by_axis_microvolt_per_K": {"a": {"300 K": [445, 268, 117, 30], "600 K": [28, 339, 190, 58], "900 K": [-63, 125, 232, 85]}, "c": {"300 K": [447, 273, 115, 25], "600 K": [-200, 278, 188, 57], "900 K": [-260, -130, 216, 93]}}, "conductivity_over_relaxation_time_1e18_per_ohm_m_s": {"300 K": [0.072, 0.69, 6.6, 52], "600 K": [0.29, 0.69, 6.3, 50], "900 K": [1.4, 1.4, 6.0, 47]}, "conductivity_over_relaxation_time_by_axis_1e18_per_ohm_m_s": {"a": {"300 K": [0.097, 0.92, 8.8, 69], "600 K": [0.34, 0.91, 8.4, 66], "900 K": [1.6, 1.6, 7.9, 63]}, "c": {"300 K": [0.024, 0.24, 2.3, 17], "600 K": [0.18, 0.25, 2.2, 16], "900 K": [1.1, 0.78, 2.1, 16]}}, "undoped_seebeck_coefficient_microvolt_per_K": {"300 K": -235, "600 K": -143, "900 K": -132}, "undoped_seebeck_coefficient_with_scattering_by_density_of_states_microvolt_per_K": {"300 K": -385, "600 K": -193, "900 K": -138}, "undoped_seebeck_coefficient_by_axis_microvolt_per_K": {"a": {"300 K": -202, "600 K": -104, "900 K": -85}, "c": {"300 K": -345, "600 K": -268, "900 K": -268}}, "undoped_conductivity_over_relaxation_time_1e18_per_ohm_m_s": {"300 K": 0.013, "600 K": 0.33, "900 K": 1.5}, "undoped_conductivity_over_relaxation_time_by_axis_1e18_per_ohm_m_s": {"a": {"300 K": 0.016, "600 K": 0.38, "900 K": 1.6}, "c": {"300 K": 0.0092, "600 K": 0.24, "900 K": 1.1}}, "undoped_carriers_of_each_sign_per_cm3": {"300 K": 3.2e+16, "600 K": 1.1e+18, "900 K": 6.5e+18}, "fermi_level_below_the_valence_band_top_eV": {"300 K": [-0.05, 0.01, 0.11, 0.36], "600 K": [-0.16, -0.07, 0.08, 0.35], "900 K": [-0.19, -0.14, 0.03, 0.34]}, "conductivity_mass_in_electron_masses": {"300 K": [0.39, 0.41, 0.43, 0.55], "600 K": [0.43, 0.43, 0.45, 0.57], "900 K": [0.47, 0.47, 0.48, 0.59]}, "seebeck_mass_in_electron_masses": {"300 K": [0.72, 0.79, 0.94, 0.98], "600 K": [0.9, 0.91, 0.95, 0.99], "900 K": [0.95, 0.95, 0.96, 1.0]}, "highest_power_factor_over_relaxation_time_1e10_W_per_m_K2_s": {"300 K": 9.0, "600 K": 25, "900 K": 42}, "doping_at_that_power_factor_per_cm3": {"300 K": 1e+20, "600 K": 2e+20, "900 K": 4e+20}, "seebeck_coefficient_at_that_power_factor_microvolt_per_K": {"300 K": 119, "600 K": 137, "900 K": 144}, "gap_of_these_bands_eV": 0.22}, "structure": {"cell": {"a": 4.062, "c": 20.121}, "sites": [["Zn", "3a", 0, 0, 0], ["Sn", "3a", 0, 0, 0.4767], ["As", "3a", 0, 0, 0.8699], ["P", "3a", 0, 0, 0.3538]], "relaxed_in": "r²SCAN", "starting_structure": "a calculated one from the Alexandria database"}, "ground_state": {"method": "r²SCAN", "program": "dft", "energy_above_hull_meV_per_atom": 39, "magnetic_order": "none"}, "notes_on_the_results": {"notes": ["The undoped crystal's own electrons and holes change the coefficient by 10 μV/K or more up to 10¹⁹ per cm³ at 600 K and up to 10¹⁹ at 900 K, and the second set's often at heavier doping and lower temperature too. Those values, of which some even have their sign reversed, hang on the gap, and on giving electrons and holes the same relaxation time. r²SCAN usually makes a gap too narrow. HSE06 gives these bands a gap of 0.57 eV.", "The bands have a gap of 0.22 eV, against a gap of 0.24 eV without spin–orbit coupling.", "Within 0.3 eV of their top, the valence bands have maxima at Γ (one valley) and at Γ (one valley, 0.06 eV lower).", "The remaining notes are on the crystal's structure and ground state.", "In r²SCAN, a gap as narrow as this crystal's is often half the real one, or less."]}, "run_times": {"this_property": ["r²SCAN+SOC single point with band energies, 2 runs (4 atoms, 196 k-points): 16 s (bands at 22 k-points) and 18 s (bands at 58 k-points) on 4 vCPUs (AMD EPYC).", "r²SCAN+SOC single point with band energies, 2 runs (4 atoms, 196 k-points): 9 s (bands at 105 k-points) and 9 s (bands at 106 k-points) on 16 vCPUs (AMD EPYC).", "BoltzTraP2, band interpolation and Boltzmann transport (4 atoms, 10 bands, 259 irreducible k-points): 24 s on 4 vCPUs (AMD EPYC).", "BoltzTraP2, band interpolation and search for valleys (4 atoms, 10 bands, 259 irreducible k-points): 21 s on 4 vCPUs (AMD EPYC).", "Together these used 10 vCPU-minutes."]}}